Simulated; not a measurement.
{"reaction": "[Mg(NEt2)2]2 → 2 Mg(NEt2)2", "what": "Splitting the dimer of bis(diethylamido)magnesium, in the gas", "ligands": {"NEt2": "diethylamido"}, "about": "Each species is calculated as one uncharged molecule in vacuum, in its lowest form found, whatever its form in a real solid, liquid or vapour. Molecules are chosen to fill series, and some have never been made.", "series": ["Splitting the dimer of M(NEt2)2, in the gas", "Splitting the dimer of MgZ2, in the gas"], "method": {"program": "The DFT code, in Gaussian basis sets, with all electrons and scalar relativity (X2C).", "structures": "Shapes, conformers and spins were searched with the learned potential OrbMol-v2. The lowest few of each spin were then relaxed in PBE0-D3(BJ), which also gave the harmonic vibrations. That used x2c-TZVPPall on C and H, and the energies' basis on other atoms.", "energies": "Single points on those structures, each with a search for lower electronic states, in x2c-TZVPPall (quadruple zeta from K on) with added diffuse functions, and with no counterpoise correction. Open shells are unrestricted, and so is a singlet where that lowers it. Each species has the spin that is lowest in ωB97M-V, which is the main method. ωB97M(2) is a double hybrid.", "thermal_terms": "An ideal gas at 1 bar, of rigid rotors with PBE0-D3(BJ)'s unscaled harmonic vibrations. The entropy of modes under about 100 cm⁻¹ is damped by Grimme's formula. Only one conformer counts, so entropies and free energies of floppy molecules are rough. All the methods share these terms, and the spin–orbit shift.", "charges_and_bond_orders": "Intrinsic charges and spin populations come from the DFT code's own form of intrinsic atomic orbitals, and bond orders are Wiberg–Mayer indices in similar orbitals.", "spin_orbit_coupling": "Only degenerate radicals' first-order lowering is counted, from their PBE0 orbitals, or for a free atom from the DFT code's built-in PBE atom."}, "check_against_measurements": "This reaction counts as unchecked, as the check had too few cases like it. On 20 measured enthalpies of splitting dimers (halides of Li, Na, K, Al, Ga, In, Sn and Fe, and Al2Me6), ωB97M-V is off by a mean of 5 kJ/mol (3.1%), and passes the marks that were set beforehand.", "check_of_the_search": "Of 139 random reactions that were searched again, with 2.5 times the effort and other random starts, 0 of 263 species and 2 of 32 saddles came out over 4 kJ/mol lower. The largest fall in a barrier was 41 kJ/mol (13%). The reaction enthalpies moved by a mean of 0.1 kJ/mol (0.04%). That leaves out 1 whose repeat hadn't ended.", "products_less_reactants": {"enthalpy_at_298_K_kJ_per_mol": {"ωB97M-V": 232.1, "PBE0-D3(BJ)": 232.0, "r²SCAN-D4": 224.6, "ωB97M(2)": 229.2}, "agreement": "The 4 values agree on its sign. They span 7 kJ/mol, or 3% of ωB97M-V's.", "its_parts_kJ_per_mol": {"ωB97M-V electronic energy": 243.6, "spin–orbit shift": 0.0, "PBE0-D3(BJ) zero-point energy": -15.1, "heating to 298 K": 3.6}, "PBE0-D3(BJ)_entropy_at_298_K_J_per_mol_K": 234, "ωB97M-V_Gibbs_energy_at_1_bar_kJ_per_mol": {"298 K": 162, "500 K": 116, "700 K": 71}, "D3(BJ)_dispersion's_part_of_PBE0's_value_kJ_per_mol": 58.6}, "ceilings_on_the_rate": {"method": "A rough ceiling, as no path was searched: the equilibrium constant, times the rate at which the two products would rejoin if every collision of hard spheres 5 Å across did so, and at most kT/h. A barrier to rejoining, a change of spin or the need to line up makes the real rate lower, perhaps by powers of ten. It's the forward rate alone, in the high-pressure limit, so a small molecule at a reactor's pressure can be far slower, and a surface far faster. The rates aren't checked against measurements, and an error of 10 kJ/mol changes one 8-fold at 300 °C. The methods share their entropies, whose error can be tenfold too, and isn't in the spread.", "200 °C": {"log10_of_the_rate_per_s": {"ωB97M-V": -4.1, "PBE0-D3(BJ)": -4.1, "r²SCAN-D4": -3.3, "ωB97M(2)": -3.8}, "spread_across_methods_in_powers_of_ten": 0.8, "in_ωB97M-V": {"set_by": "the products' parting", "ΔH_kJ_per_mol": 230, "log10_of_the_prefactor_of_exp(−ΔH/RT)_per_s": 21.3}}, "300 °C": {"log10_of_the_rate_per_s": {"ωB97M-V": 0.2, "PBE0-D3(BJ)": 0.3, "r²SCAN-D4": 0.9, "ωB97M(2)": 0.5}, "spread_across_methods_in_powers_of_ten": 0.7, "in_ωB97M-V": {"set_by": "the products' parting", "ΔH_kJ_per_mol": 229, "log10_of_the_prefactor_of_exp(−ΔH/RT)_per_s": 21.1}}, "400 °C": {"log10_of_the_rate_per_s": {"ωB97M-V": 3.3, "PBE0-D3(BJ)": 3.3, "r²SCAN-D4": 3.9, "ωB97M(2)": 3.5}, "spread_across_methods_in_powers_of_ten": 0.6, "in_ωB97M-V": {"set_by": "the products' parting", "ΔH_kJ_per_mol": 227, "log10_of_the_prefactor_of_exp(−ΔH/RT)_per_s": 20.9}}}, "species": [{"species": "[Mg(NEt2)2]2", "name": "bis(diethylamido)magnesium dimer", "formula": "C16H40Mg2N4", "spin": "singlet", "starts_relaxed": {"by the learned potential": 128, "by DFT, until clearly higher": 2}, "in_PBE0-D3(BJ)": {"bonds_to_the_centre": [{"ligand": "NEt2", "count": 1, "binds": "bridging", "distances_Å": {"Mg–N": [2.08, 2.086]}, "sum_of_those_bonds'_orders": 0.43, "ligand's_intrinsic_charge_e": -0.76}, {"ligand": "NEt2", "count": 1, "distances_Å": {"Mg–N": 1.933}, "bond_order": 0.37, "relaxed_force_constant_N_per_m": 227, "ligand's_intrinsic_charge_e": -0.79}, {"ligand": "NEt2", "count": 1, "binds": "bridging", "distances_Å": {"Mg–N": [2.084, 2.105]}, "sum_of_those_bonds'_orders": 0.45, "ligand's_intrinsic_charge_e": -0.75}, {"ligand": "NEt2", "count": 1, "distances_Å": {"Mg–N": 1.923}, "bond_order": 0.36, "relaxed_force_constant_N_per_m": 235, "ligand's_intrinsic_charge_e": -0.79}], "angles_degrees": {"N–Mg–N": [93, 133, 134]}, "distance_between_the_centres_Å": 2.865, "bond_order_between_the_centres": 0.0, "centre's_charge_e": {"intrinsic": 1.54, "Bader": 1.69}, "dipole_moment_D": 0.47, "highest_filled_level_eV": -4.99, "orbital_gap_eV": 4.67, "zero_point_energy_kJ_per_mol": 1455.9, "entropy_at_298_K_J_per_mol_K": 815, "strongest_harmonic_infrared_bands_[cm⁻¹,km/mol]": [[582, 142], [2901, 184], [2911, 609], [2968, 137], [3119, 162]], "atoms_Å": "Mg 0.000 0.000 0.000; C 2.738 -1.008 2.034; C 2.369 0.460 2.036; N 1.726 0.863 0.792; C 1.430 2.297 0.817; C 2.625 3.207 0.575; H 1.858 -1.642 1.893; H 3.463 -1.240 1.244; H 3.200 -1.295 2.979; H 1.710 0.665 2.893; H 3.282 1.042 2.218; H 0.962 2.566 1.775; H 0.674 2.529 0.053; H 2.328 4.258 0.606; H 3.074 3.016 -0.404; H 3.402 3.060 1.327; C -2.621 -0.157 -1.718; C -2.979 -0.241 -0.250; N -1.831 -0.139 0.605; C -2.231 -0.167 1.983; C -1.060 -0.035 2.932; H -1.945 -0.968 -2.003; H -2.131 0.795 -1.946; H -3.507 -0.229 -2.351; H -3.709 0.557 -0.022; H -3.526 -1.187 -0.076; H -2.950 0.644 2.203; H -2.774 -1.101 2.220; H -0.540 0.914 2.776; H -0.340 -0.848 2.785; H -1.382 -0.070 3.974; Mg 2.726 0.124 -0.875; C 1.079 -2.820 -0.835; C 0.833 -1.969 -2.062; N 0.974 -0.546 -1.784; C 0.714 0.199 -3.008; C 0.861 1.695 -2.821; H 2.089 -2.678 -0.439; H 0.360 -2.598 -0.035; H 0.968 -3.881 -1.065; H 1.528 -2.277 -2.858; H -0.173 -2.188 -2.452; H -0.296 -0.013 -3.386; H 1.399 -0.127 -3.807; H 0.684 2.224 -3.758; H 1.869 1.976 -2.490; H 0.144 2.083 -2.090; C 6.192 2.043 -0.882; C 5.517 0.800 -0.307; N 4.620 0.114 -1.202; C 5.307 -0.545 -2.277; C 4.372 -1.426 -3.078; H 5.442 2.767 -1.212; H 6.817 1.795 -1.742; H 6.830 2.524 -0.137; H 6.308 0.116 0.050; H 4.964 1.102 0.592; H 5.789 0.163 -2.973; H 6.130 -1.170 -1.884; H 3.558 -0.836 -3.514; H 3.930 -2.200 -2.443; H 4.889 -1.923 -3.901"}}, {"species": "Mg(NEt2)2", "name": "bis(diethylamido)magnesium", "formula": "C8H20MgN2", "spin": "singlet", "starts_relaxed": {"by the learned potential": 72, "by DFT, until clearly higher": 2}, "in_PBE0-D3(BJ)": {"bonds_to_the_centre": [{"ligand": "NEt2", "count": 2, "distances_Å": {"Mg–N": 1.909}, "bond_order": 0.39, "relaxed_force_constant_N_per_m": 251, "ligand's_intrinsic_charge_e": -0.79}], "angles_degrees": {"N–Mg–N": [180]}, "centre's_charge_e": {"intrinsic": 1.58, "Bader": 1.68}, "dipole_moment_D": 0.0, "highest_filled_level_eV": -5.26, "orbital_gap_eV": 4.88, "zero_point_energy_kJ_per_mol": 720.4, "entropy_at_298_K_J_per_mol_K": 525, "strongest_harmonic_infrared_bands_[cm⁻¹,km/mol]": [[1227, 355], [2921, 331], [2925, 544], [3010, 145], [3070, 144]], "atoms_Å": "Mg 0.000 0.000 0.000; C -1.772 1.587 1.885; C -0.408 2.248 1.867; N 0.495 1.547 1.003; C 1.806 2.127 0.965; C 2.714 1.362 0.024; H -2.477 2.116 2.527; H -2.207 1.562 0.879; H -1.701 0.559 2.260; H -0.022 2.291 2.901; H -0.528 3.301 1.555; H 1.769 3.182 0.642; H 2.267 2.144 1.969; H 2.323 1.387 -1.000; H 2.808 0.315 0.336; H 3.721 1.780 -0.006; C -0.185 -0.226 -3.022; C -0.567 -1.569 -2.434; N -0.495 -1.547 -1.003; C -0.831 -2.804 -0.400; C -0.758 -2.722 1.111; H -0.249 -0.220 -4.111; H -0.850 0.565 -2.655; H 0.846 0.036 -2.756; H 0.098 -2.343 -2.858; H -1.582 -1.833 -2.782; H -0.157 -3.609 -0.745; H -1.847 -3.128 -0.689; H 0.250 -2.441 1.439; H -0.997 -3.674 1.587; H -1.469 -1.981 1.495"}}], "notes_on_the_results": {"remarks": ["The dimer is bridged by 2 NEt2."]}, "run_times": ["search over shapes, conformers and spins, with the learned potential OrbMol-v2, 2 runs (31 to 62 atoms): 329 to 3,892 s each on 4 vCPUs (AMD EPYC).", "PBE0-D3(BJ) relaxations and vibrations, in the DFT code (62 atoms): 1,954 s on 32 vCPUs (Intel Xeon).", "single points in four functionals, with PBE0's charges and bond orders, in the DFT code (62 atoms): 1,346 s on 32 vCPUs (Intel Xeon).", "PBE0-D3(BJ) relaxations and vibrations, in the DFT code (31 atoms): 196 s on 16 vCPUs (AMD EPYC).", "single points in four functionals, with PBE0's charges and bond orders, in the DFT code (31 atoms): 127 s on 16 vCPUs (AMD EPYC)."]}